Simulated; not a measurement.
{"series": "Permittivity and gap: rutile TiO₂, as a (hkl) film at +1% biaxial strain", "what_changes": "the film's plane", "about": "These values are gathered from the members' own records, and the series may have further members that aren't given here. A pair of members is compared in the methods that have both. The methods disagree on it if two put it in opposite orders, each by more than any stated margin, and it's otherwise too close to tell if one is within that margin. Signs are counted likewise. A percentage is null where the mean size is within the margin. Agreement between methods doesn't show that they're right.", "quantities": [{"methods_and_checks": ["DFT in VASP at 0 K, in small ordered cells, from structures that the learned potential PET-MAD proposed. Each functional has its own relaxations. A ferroelectric cell's permittivity is that of one frozen domain. So a dopant or strain that makes it more polar can lower it here, and yet raise it at room temperature, by bringing the Curie point nearer. No such permittivity has a check against measurements. Of the checks against measurements that bear on such cells, r²SCAN+rVV10 passed 1 and missed 3, as the members' records say. Undoped rutile TiO₂ is much too soft here. Its permittivity in r²SCAN+rVV10 is about 270 along a and 440 along c, against a measured 90 and 167 at room temperature, and 115 and 251 at 4 K (Samara and Peercy). So it probably turns polar too readily with strain or dopants. In PBEsol even the stress-free crystal distorts, by its vibration at (½, ½, ¼), which the real one doesn't."], "members": [{"note": "Its own record lists a doubt.", "r²SCAN+rVV10": 2.5, "PBEsol": 1.9, "LDA": 1.9}, {"note": "By formal charges, its ions' shifts give a polarisation in µC/cm² of 0 in r²SCAN+rVV10, 14.6 in PBEsol and 0 in the LDA. Its own record lists a doubt.", "r²SCAN+rVV10": 3.2, "PBEsol": 3.9, "LDA": 4.5}, {"note": "Its own record lists a doubt.", "r²SCAN+rVV10": 2.9, "PBEsol": 2.3, "LDA": 2.5}, {"note": "Its own record lists a doubt.", "r²SCAN+rVV10": 5.7, "PBEsol": 4.5, "LDA": 7.0}, {"note": "Its own record lists a doubt.", "r²SCAN+rVV10": 3.2, "PBEsol": 2.5, "LDA": 3.2}]}, {"methods_and_checks": ["DFT in VASP at 0 K, in small ordered cells, from structures that the learned potential PET-MAD proposed. Each functional has its own relaxations. A ferroelectric cell's permittivity is that of one frozen domain. So a dopant or strain that makes it more polar can lower it here, and yet raise it at room temperature, by bringing the Curie point nearer. No such permittivity has a check against measurements. Of the checks against measurements that bear on such cells, r²SCAN+rVV10 passed 1 and missed 3, as the members' records say. Undoped rutile TiO₂ is much too soft here. Its permittivity in r²SCAN+rVV10 is about 270 along a and 440 along c, against a measured 90 and 167 at room temperature, and 115 and 251 at 4 K (Samara and Peercy). So it probably turns polar too readily with strain or dopants. In PBEsol even the stress-free crystal distorts, by its vibration at (½, ½, ¼), which the real one doesn't."], "members": [{"note": "Its own record lists a doubt.", "r²SCAN+rVV10": 3.5, "PBEsol": 3.4, "LDA": 2.7}, {"note": "By formal charges, its ions' shifts give a polarisation in µC/cm² of 0 in r²SCAN+rVV10, 14.6 in PBEsol and 0 in the LDA. Its own record lists a doubt.", "PBEsol": 2.9, "LDA": 2.4}, {"note": "Its own record lists a doubt.", "r²SCAN+rVV10": 2.9, "PBEsol": 2.8, "LDA": 2.4}, {"note": "Its own record lists a doubt.", "r²SCAN+rVV10": 2.9, "PBEsol": 1.3, "LDA": 2.9}, {"note": "Its own record lists a doubt.", "r²SCAN+rVV10": 2.7, "PBEsol": 2.4, "LDA": 2.9}]}, {"quantity": "the permittivity between fields of ±1 MV/cm normal to the film", "methods_and_checks": ["DFT in VASP at 0 K, in small ordered cells, from structures that the learned potential PET-MAD proposed. Each functional has its own relaxations. Of the checks against measurements that bear on such cells, r²SCAN+rVV10 passed none and missed 1, as the members' records say."], "members": [{"note": "Its own record lists a doubt.", "r²SCAN+rVV10": 363.0, "PBEsol": 477.0, "LDA": 328.0}, {"note": "Its own record lists a doubt.", "r²SCAN+rVV10": 241.0, "PBEsol": 299.0, "LDA": 189.0}, {"note": "Its own record lists a doubt.", "r²SCAN+rVV10": 310.0, "PBEsol": 403.0, "LDA": 274.0}, {"note": "Its own record lists a doubt.", "r²SCAN+rVV10": 152.0, "PBEsol": 175.0, "LDA": 133.0}, {"note": "Its own record lists a doubt.", "r²SCAN+rVV10": 269.0, "PBEsol": 363.0, "LDA": 253.0}]}, {"quantity": "the gap, in eV", "methods_and_checks": ["DFT in VASP at 0 K, in small ordered cells, from structures that the learned potential PET-MAD proposed. Each functional has its own relaxations, but for the hybrids and any G₀W₀, which are on the r²SCAN+rVV10 structures. Of the checks against measurements that bear on such cells, HSE06 passed 1 and missed none, as the members' records say."], "members": [{"note": "Its own record lists a doubt.", "r²SCAN+rVV10": 2.24, "PBEsol": 1.91, "LDA": 1.85, "HSE06": 3.42, "dielectric-dependent hybrid": 3.06}, {"note": "Its own record lists a doubt.", "r²SCAN+rVV10": 2.21, "PBEsol": 1.91, "LDA": 1.83, "HSE06": 3.4, "dielectric-dependent hybrid": 2.99}, {"note": "Its own record lists a doubt.", "r²SCAN+rVV10": 2.22, "PBEsol": 1.9, "LDA": 1.84, "HSE06": 3.41, "dielectric-dependent hybrid": 3.03}, {"note": "Its own record lists a doubt.", "r²SCAN+rVV10": 2.22, "PBEsol": 1.88, "LDA": 1.84, "HSE06": 3.42, "dielectric-dependent hybrid": 3.03}, {"note": "Its own record lists a doubt.", "r²SCAN+rVV10": 2.22, "PBEsol": 1.9, "LDA": 1.84, "HSE06": 3.41, "dielectric-dependent hybrid": 3.03}]}]}